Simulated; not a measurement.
{"formula": "La2IrAgAu", "space_group": "P4/nmm", "property": "Mössbauer parameters", "of": {"nucleus": "197Au"}, "method": {"name": "r²SCAN", "program": "dft", "known_error": "Those of linear gold(I) were 11 to 38% too small, and those of square-planar gold(III) up to 1.9 mm/s off, most of all where the measured one is near zero."}, "notes": ["Spin–orbit coupling is left out, which can move the gradients at and beside Ir and Au. In our tests it moved some heavy elements' by next to nothing, and Bi's in Bi₂Se₃ by over half.", "The line was fitted to shifts from −1.47 to +2.45 mm/s, so one outside that range may be further off."], "values": {"sites": {"Au": {"isomer_shift_mm_per_s": null, "quadrupole_splitting_mm_per_s": -2.09, "Vzz_1e21_V_per_m2": -19.7, "asymmetry": 0, "Vzz_axis": "along c"}}}, "structure": {"origin_choice": 2, "cell": {"a": 4.267, "c": 13.835}, "sites": [["La", "2c", 0.25, 0.25, 0.198], ["La", "2c", 0.25, 0.25, 0.6057], ["Ir", "2c", 0.25, 0.25, 0.3892], ["Ag", "2a", 0.75, 0.25, 0], ["Au", "2c", 0.25, 0.25, 0.8588]], "relaxed_in": "r²SCAN", "starting_structure": "a calculated one from the Alexandria database"}, "ground_state": {"method": "r²SCAN", "program": "dft", "energy_above_hull_meV_per_atom": 46, "magnetic_order": "none"}, "notes_on_the_results": {"notes": ["The parameters are for atoms at rest. Velocities are for the γ ray of 77.3 keV. The splitting has the sign of eQVzz, for the ground level's tabulated quadrupole moment Q of +547 mb (Stone, IAEA, INDC(NDS)-0833, 2021).", "At Au the isomer shift comes out as +6.89 mm/s.", "By Löwdin's projections in the DFT code, Au's d orbitals hold 9.64 electrons, and dxy + dx²−y² − (dxz + dyz)/2 − dz² is −0.04, with z along the axis of Vzz. These counts move charge from anions to cations, so they compare only between sites with like neighbours, and to about 0.03 electron. A positive imbalance makes Vzz more positive, but uneven p orbitals, which aren't counted, often outweigh it.", "The isomer shift is against a source in Pt, from the density at the nucleus by a straight line that is fitted to the measured shifts of 12 sites. It misses those by nearly a fifth of their range, so the shift isn't given as a value."]}, "run_times": {"this_property": ["r²SCAN single point with electric field gradients (10 atoms, 1,568 k-points): 4.8 min on 4 vCPUs (Intel Xeon).", "r²SCAN single point with electric field gradients on a coarser k-mesh as a check (10 atoms, 726 k-points): 2.2 min on 4 vCPUs (Intel Xeon).", "r²SCAN single point (10 atoms, 384 k-points): 30 s on 4 vCPUs (AMD EPYC).", "Together these used 30 vCPU-minutes."]}}